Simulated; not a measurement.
{"material": "amorphous Sb₃₆Se₃₃Te₃₁", "nominal_atomic_percent": {"Sb": 36.0, "Se": 33.0, "Te": 31.0}, "how_its_cells_were_made": "A learned potential (a NEP) cooled 6 melts of about 100 atoms (starting temperature 1200 K) at 0.7 to 2.1 K/ps, under 0.3 GPa, and another, PET-MAD, annealed them. VASP, in r²SCAN+rVV10 without spin, then relaxed each glass's atoms and volume at 0 K. The melts were cooled under a load, which was chosen to bring six trial glasses near their measured densities. So fast a quench leaves more disorder than a real glass has, and the composition may really crystallise or unmix.", "cell": "Number 2 of 6. One cell's values scatter about the glass's.", "atoms_in_the_cell": {"Sb": 36, "Se": 33, "Te": 31}, "structure": {"method": "A learned potential's quench, last relaxed in r²SCAN+rVV10 by our DFT code.", "cubic_cell_side_angstrom": 14.841, "positions_angstrom": {"Sb": [[2.09, 0.1, 6.59], [0.24, 11.16, 5.6], [5.75, 9.63, 4.57], [14.39, 7.25, 5.55], [8.74, 7.17, 12.58], [10.46, 9.35, 7.82], [9.53, 6.79, 4.84], [12.33, 3.91, 3.66], [0.96, 1.38, 3.11], [13.88, 10.7, 9.28], [4.5, 13.4, 13.63], [0.57, 1.54, 10.05], [8.95, 0.62, 7.26], [9.41, 10.73, 4.14], [12.34, 3.57, 11.12], [12.65, 7.84, 12.82], [11.78, 14.36, 10.51], [4.25, 5.21, 5.61], [4.14, 5.01, 13.23], [10.97, 13.88, 3.06], [9.62, 4.82, 8.6], [0.97, 0.46, 14.07], [2.74, 8.03, 7.95], [8.27, 11.96, 13.01], [5.75, 13.25, 5.99], [1.59, 11.21, 2.16], [5.9, 3.17, 8.15], [4.3, 2.81, 1.25], [7.73, 0.75, 0.26], [8.23, 1.86, 11.37], [0.29, 4.35, 13.42], [12.35, 7.31, 1.74], [11.79, 13.68, 14.21], [0.46, 11.45, 12.93], [1.64, 7.87, 12.6], [12.42, 0.82, 5.96]], "Se": [[2.03, 5.84, 14.71], [5.09, 7.16, 7.19], [10.76, 2.0, 9.71], [3.58, 6.67, 3.51], [11.19, 5.82, 10.48], [10.61, 1.96, 4.38], [13.38, 13.96, 4.21], [6.35, 12.48, 11.32], [10.44, 5.66, 2.46], [2.18, 12.36, 4.43], [14.39, 10.06, 3.27], [11.21, 8.91, 4.84], [14.04, 3.57, 9.12], [2.66, 1.76, 8.51], [2.83, 3.22, 3.35], [4.34, 0.54, 5.37], [14.62, 2.4, 1.11], [13.02, 0.69, 12.54], [9.43, 14.27, 12.53], [1.76, 8.92, 5.63], [0.03, 6.18, 11.47], [11.24, 0.69, 1.11], [8.75, 7.08, 7.74], [14.5, 8.95, 14.31], [5.47, 12.07, 3.67], [9.52, 13.17, 8.6], [12.75, 8.42, 8.76], [6.41, 1.74, 2.3], [1.19, 9.79, 10.59], [3.6, 6.26, 11.05], [7.9, 3.39, 6.54], [12.64, 5.75, 14.47], [7.67, 10.28, 6.26]], "Te": [[7.83, 8.82, 2.72], [2.58, 2.82, 12.32], [8.06, 14.3, 4.87], [6.38, 8.62, 13.24], [6.87, 4.7, 4.27], [6.87, 12.74, 0.56], [3.16, 14.65, 1.04], [12.56, 11.44, 11.7], [14.08, 14.28, 8.59], [10.31, 8.79, 14.31], [6.54, 0.47, 8.81], [14.67, 6.02, 3.0], [3.45, 10.62, 13.87], [2.08, 13.71, 11.79], [14.39, 13.12, 0.48], [5.38, 5.72, 1.93], [1.35, 5.53, 6.89], [11.77, 5.3, 6.1], [11.31, 12.23, 7.04], [7.21, 4.48, 10.37], [11.05, 11.54, 1.51], [7.91, 5.12, 14.38], [14.56, 2.69, 5.45], [5.84, 1.48, 13.09], [3.66, 9.27, 1.46], [7.02, 10.67, 9.52], [4.28, 10.66, 7.64], [9.67, 3.15, 13.59], [5.47, 8.35, 10.68], [2.17, 12.43, 8.12], [9.55, 9.97, 10.56]]}}, "density": {"method": "The volume that VASP's r²SCAN+rVV10 gave after the learned potential's quench.", "known_error": "It was about 4% under the measured density in 32 chalcogenide glasses and films.", "g_per_cm3": 5.56}, "thermal_conductivity": {"method": "Calculated by the harmonic theory of Allen and Feldman, in r²SCAN+rVV10 without spin, by our plane-wave PAW DFT code. That relaxed the cell's atoms again at its volume, to 0.003 eV/Å, and found its force constants by perturbation theory, at 300 eV and Γ. They were interpolated to 4×4×4 wavevectors, with the long-ranged forces of the Born charges. A mode's diffusivity sums its couplings to the others by the heat flux, and we gave that sum's delta function a Gaussian's standard deviation of 0.29 meV, which is four spacings of the lower half of the modes. The modes have Bose–Einstein statistics, and the structure is frozen at every temperature. Anharmonicity, the long free paths of sound waves, any electrons' heat and a film's interfaces are left out.", "known_error": "It usually reads low, and it failed its check on changes. For about 35 chalcogenide glasses and films at room temperature, it gave a median of about 0.75 of the measured value, and 0.6 to 1.15 for eight in ten. Most bulk selenides read about 0.7, as did Ge₂Sb₂Te₅, the best-measured film, while one laboratory's films and two Te-rich glasses mostly read high. It followed the changes among bulk Ge–Ga–Se glasses, but among like tellurides it did worse than assuming none. Other temperatures are unchecked, and many such glasses soften or crystallise below 600 K.", "at_300_k_w_per_m_k": 0.174, "along_x_y_and_z_at_300_k_w_per_m_k": [0.181, 0.186, 0.157], "by_temperature_w_per_m_k": {"100 K": 0.16, "150 K": 0.169, "200 K": 0.172, "250 K": 0.174, "300 K": 0.174, "400 K": 0.175, "500 K": 0.176, "600 K": 0.176}}, "notes_on_the_results": {"remarks": ["2 of the 6 melts showed Bragg peaks at first, and ended amorphous only when cooled again, faster."]}, "run_times": ["r²SCAN+rVV10 relaxation, perturbation theory with a field and Allen–Feldman sums in our DFT code (100 atoms): 3,157 s on 16 vCPUs (AMD EPYC)."]}